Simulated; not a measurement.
{"formula": "CeMoO4Cl", "space_group": "P-1", "property": "relaxed structure and ground state", "method": {"name": "PBE+U (U = 4.38 eV on Mo)", "program": "dft", "in_general": "The crystal is relaxed with density functional theory in a plane-wave PAW code, using PBE+U, with spin. That is PBE, a GGA functional, with Dudarev's U of 2.4 eV on V, 2.8 eV on Cr, 3.9 eV on Mn, 3.5 eV on Fe, 3.32 eV on Co, 6.2 eV on Ni, 4.38 eV on Mo and 6.2 eV on W. DFT starts from a learned potential's guess (PET-MAD or PET-OMat) where that lies near the starting structure, and from the starting structure too where the guess goes far. A few collinear magnetic orders are tried wherever a moment survives, and the relaxation keeps the starting symmetry unless such an order, or an order of the orbitals, lowers it. All this is at 0 K, for perfectly ordered crystals, without zero-point energy, spin–orbit coupling or long-range dispersion forces. Each U acts on the metal's d orbitals, made orthogonal to its neighbours' orbitals. The values are those that Wang et al. use (2021, Sci. Rep. 11, 15496), but we refitted V's, Cr's and Fe's to measured enthalpies, since theirs act on other orbitals and are too strong on these. With a U the d electrons can settle in several states. So where a magnetic ion's electrons have a choice of orbitals, or a magnet has little or no gap, the DFT code searches for the lowest state within the cell. Where its orbitals have less symmetry than the crystal, the atoms are free to follow.", "caveats": ["The reference energies of O₂, F₂, Cl₂ and each metal with a U, and most values of U, were fitted to measured formation enthalpies, which may have included this crystal's."]}, "caution": "Some of these results are doubtful; see the notes after them.", "structure": {"cell": {"a": 6.081, "b": 7.421, "c": 10.148, "alpha": 90.07, "beta": 97.8, "gamma": 90.32}, "sites": [["Ce", "2i", 0.1418, 0.3734, 0.2232], ["Ce", "2i", 0.2304, 0.8772, 0.2261], ["Mo", "2i", 0.2803, 0.3737, 0.6522], ["Mo", "2i", 0.2831, 0.8757, 0.6484], ["O", "2i", 0.0195, 0.3331, 0.7403], ["O", "2i", 0.0196, 0.9174, 0.7343], ["O", "2i", 0.1995, 0.6257, 0.6896], ["O", "2i", 0.2217, 0.3643, 0.4821], ["O", "2i", 0.2415, 0.8817, 0.4767], ["O", "2i", 0.3872, 0.1244, 0.7015], ["O", "2i", 0.4136, 0.5753, 0.2836], ["O", "2i", 0.4147, 0.1733, 0.2859], ["Cl", "2i", 0.2303, 0.1253, 0.0121], ["Cl", "2i", 0.2309, 0.6256, 0.0035]], "relaxed_in": "PBE+U (U = 4.38 eV on Mo)", "starting_structure": "a measured one from the Crystallography Open Database", "before_relaxation": {"space_group": "Pc", "cell": {"a": 9.551, "b": 5.793, "c": 7.95, "beta": 90.01}, "sites": [["Ce", "2a", 0, 0.0497, 0], ["Ce", "2a", 0.414, 0.4504, 0.2494], ["Mo", "2a", 0.5642, 0.002, 0.0349], ["Mo", "2a", 0.8492, 0.4941, 0.7833], ["O", "2a", 0.4694, 0.2714, 0.5238], ["O", "2a", 0.4751, 0.2634, 0.9682], ["O", "2a", 0.5465, 0.0702, 0.2514], ["O", "2a", 0.6711, 0.4984, 0.2404], ["O", "2a", 0.7446, 0.0269, 0.5009], ["O", "2a", 0.8568, 0.4391, 0.0015], ["O", "2a", 0.9351, 0.2304, 0.2746], ["O", "2a", 0.9403, 0.239, 0.7199], ["Cl", "2a", 0.1822, 0.4896, 0.9986], ["Cl", "2a", 0.2301, 0.0092, 0.2474]]}}, "values": {"volume_Å3_per_atom": 16.2, "density_g_per_cm3": 4.91, "formation_energy_eV_per_atom": -2.599, "band_gap_eV": 0.18, "least_direct_gap_eV": 0.22, "magnetic_order": "ferromagnetic", "net_spin_moment_μB_per_formula_unit": 1.0, "largest_atomic_spin_moment_μB": 0.4}, "measured": ["The calculation began from the structure of COD 7714750 (Jiao et al., Dalton Transactions, 2023, doi:10.1039/d3dt03640e)."], "notes_on_the_results": {"notes": ["Relaxed CeMoO₄Cl: space group P-1, 28 atoms in the primitive cell, 16.20 Å³ per atom, 4.91 g/cm³", "The crystal began in space group Pc with 28 atoms in the primitive cell, and lost some of that symmetry.", "Neighbours: Ce1 has 6 O at 2.25 to 2.61 Å and 3 Cl (1 at 2.93, 1 at 3.00 and 1 at 3.02 Å). Ce2 has 6 O at 2.23 to 2.54 Å and 3 Cl (1 at 2.85, 1 at 2.93 and 1 at 3.44 Å). Mo1 has 5 O (1 at 1.72 and 4 at 1.92 to 2.01 Å). Mo2 has 5 O at 1.73 to 2.00 Å [MoO₅ square pyramid]. O1, O2 and O8 have 1 Mo at 1.91 to 1.95 Å and 2 Ce at 2.23 to 2.50 Å. O3 and O6 have 2 Mo at 1.98 to 2.01 Å (135 to 140° apart) and 1 Ce at 2.34 to 2.36 Å. O4 and O5 have 1 Mo at 1.72 to 1.73 Å and 1 Ce at 2.53 to 2.61 Å. O7 has 1 Mo at 1.92 Å and 2 Ce at 2.25 and 2.54 Å. Cl1 has 3 Ce (1 at 2.85, 1 at 2.93 and 1 at 3.44 Å, the nearest two 80° apart). Cl2 has 3 Ce (1 at 2.93, 1 at 3.00 and 1 at 3.02 Å). The shortest Ce–Mo distance is 3.55 Å, Mo–Mo 3.70 Å and Ce–Ce 3.72 Å.", "DFT ends in this structure both from the starting structure and from a learned potential's guess.", "Formation energy: −2.599 eV per atom, from fcc Ce (space group Fm-3m), Mo's fitted energy, O₂'s fitted energy and Cl₂'s fitted energy.", "PBE spreads the 4f electron of trivalent Ce into a band at the Fermi level, which can make an insulator a metal and shrink that electron's moment.", "Magnetism: undecided, since the lowest states are too close to rank with confidence. One has opposed spins and no net moment, and the results here are for another, which is ferromagnetic, with a net moment of 1.00 μB per formula unit (μ₀M = 0.103 T). The moments within atomic spheres, whose radii are about 0.4 of each atom's shortest bond and so grow with it, are Ce2 0.21, Ce1 0.20, Mo2 0.40, Mo1 0.39, O5 −0.05, O4 −0.05 μB.", "This is the lowest state found from 16 collinear starts. On the structure to which parallel spins first relaxed, rougher runs with fewer k-points give the states these energies in meV per magnetic atom, by the share of Mo–Mo pairs that are opposed: parallel, 0; none at 3.71 Å, none at 4.65 Å and all at 7.89 Å, +0.2; none at 3.71 Å, all at 4.65 Å and none at 7.89 Å, +0.2; none at 3.71 Å, all at 4.65 Å and all at 7.89 Å, +0.4; all at 3.71 Å, half at 4.65 Å and all at 7.89 Å, +3.4. With each relaxed and with the full k-points, the best other state lies 0.4 meV per magnetic atom higher. The gap depends on the order: in PBE+U and on the same k-points, the other state, with opposed spins and no net moment, has a gap that is 0.06 eV wider. The list leaves out further states, from +1.8 up. The atoms that count as magnetic here are half of the Ce and all of the Mo.", "Parallel spins gain 14.5 meV per magnetic atom by a distortion that changes the crystal's symmetry, to which an opposed order led, and the comparison allows for that. Much of that gain may come from another filling of the f orbitals, and not from the atoms' moves.", "Occupations of the d shells' natural orbitals, out of 1 for each spin, with U = 4.38 eV on Mo: Mo2, majority 0.90, 0.40 × 2, 0.37 × 2 and minority 0.37, 0.36, 0.35, 0.32, 0.18; Mo1, majority 0.90, 0.40 × 2, 0.37 × 2 and minority 0.37, 0.36, 0.35, 0.32, 0.18.", "These electrons may settle in several states, and this is the lowest that a search found in this cell.", "Band gap (PBE+U): 0.18 eV, indirect, from Γ to the zone-boundary point k = (0, 0.5, −0.5). Both edges belong to the majority spin. The least direct gap within one spin is 0.22 eV, at Γ. Here k is in the reciprocal axes of the conventional cell."]}, "run_times": {"this_calculation": ["The learned potential PET-MAD, first guess at the structure, which DFT may not use (28 atoms): 16 s on 4 vCPUs (AMD EPYC).", "PBE+U single point, 11 runs (28 atoms): from 38 s (24 k-points, light settings) to 3.7 min (30 k-points, light settings) on 4 vCPUs, summing to 23 min.", "PBE+U single point, 71 runs (spin-polarised): from 22 s (28 atoms, 30 k-points, light settings) to 12 min (56 atoms, 48 k-points) on 16 vCPUs, summing to 1.8 h.", "PBE+U search for the lowest filling of the orbitals, 3 runs (28 atoms, spin-polarised, light settings): from 28 s (6 k-points) to 3.4 min (8 k-points) on 4 vCPUs (AMD EPYC), summing to 6.7 min.", "PBE+U relaxation, 21 runs: from 45 s (28 atoms, 24 k-points, spin-polarised, 2 steps) to 38 min (28 atoms, 90 k-points, spin-polarised, 25 steps) on 16 vCPUs, summing to 2.9 h.", "PBE+U relaxation, stopped by an error (28 atoms, 48 k-points, spin-polarised, 30 steps): 21 min on 16 vCPUs (AMD EPYC).", "PBE+U single point with band energies, 2 runs (28 atoms, 90 k-points, spin-polarised): 2.9 min (bands at 39 k-points) and 5.8 min (bands at 186 k-points) on 16 vCPUs (AMD EPYC).", "Together these used 84 vCPU-hours."]}}